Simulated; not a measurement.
{"material": "amorphous SiO₂/largely crystalline HfO₂ with an oxide layer of 50% Sr and 50% Ti", "family": "dipole layers between amorphous silica and largely crystalline hafnia", "design": {"dopant": "Sr", "codopant": "Ti", "share": 50}, "added_cations_1e14_per_cm2": {"Sr": 3.63, "Ti": 3.63}, "method": "Learned potentials made this structure. NEP89 quenched the two films, and PET-MAD relaxed them, and then, with every mass set to 25 u, melted the middle of the stack at 5000 K, held it at 3200 K for 4.5 ps, cooled it to 1400 K in 9 ps and then to 100 K, and relaxed it. r²SCAN in our DFT code at 500 eV (PAW, Γ point, dipole correction) then relaxed it for up to 12 steps, towards 0.12 eV/Å. Atoms tagged 0 stayed where the potentials put them, and those tagged 2 moved as one body. The undoped stacks' and crystalline oxides' values were calculated beforehand in our DFT code, with the same PAW files. A threshold shift is the vacuum step of a blank, which is the same stack with a layer of HfO₂, less this stack's.", "check_against_measurements": {"summary": "This method missed its check against measured shifts twice. At first, against the stack with no layer, only three of La, Al, Y, Mg and Sc had the right sign, where four were asked. The blank was brought in after that, and Ti, Ta, Sr and three lanthanides were tried, the last with Y standing in for them in the melt. Differences between layers were then 0.32 V off (root mean square), where 0.25 was allowed and predicting no change gives 0.44. Against the blank, ten of the 11 shifts were too negative, and two of the three measured as positive weren't reproduced. The most negative shift was about twice the largest reported for it, and for the four new elements with negative measured shifts, differences were no better than predicting none. So the check supports a large change's direction, and not its size. Most measured doses are unknown, and two values are inferred from abstracts. The other elements, and the gap, thickness and energy, are unchecked.", "properties": {"threshold shift": {"bar": "missed, with differences between layers 0.32 V off, where 0.25 was allowed and predicting no change gives 0.44, and two of three measured positive shifts not reproduced", "least_change_taken_as_resolved": "0.75 V"}}}, "limits": "There is no silicon channel, gate metal or fixed charge, and the layer was put at the interface by hand. The potentials have no explicit long-range electrostatics. PET-MAD's energies favour large dipoles more than r²SCAN's do, so it probably exaggerates differences between layers. The slab's free faces can set its gap. The melt's height is fixed by an assumed volume for each oxide, which the added thickness mostly repeats.", "zero_of_the_shifts": "The blank only adds HfO₂ to HfO₂, which should shift nothing, yet its vacuum step lies 0.26 ± 0.05 V from that of the stack with no layer, for an unknown cause. So the zero of these shifts is unsure by about that much, and those from the blank were mostly more negative than the measured ones.", "cells": 128, "threshold_shift_V": {"mean": -0.597, "standard_error": 0.075}, "added_thickness_angstrom": {"mean": 2.476, "standard_error": 0.019}, "slab_gap_r2SCAN_plus_HSE06_opening_eV": {"mean": 4.408, "standard_error": 0.034}, "energy_per_cation_from_crystalline_oxide_eV": {"mean": -0.657, "standard_error": 0.028}, "single_cells_shifts_V": [-0.32, -0.24, -0.71, -0.02, -1.35, 0.5, -1.8, -2.43, 0.38, -1.26, -1.24, -0.48, 0.0, -1.08, -0.49, -2.02, -0.86, -1.04, -0.51, -0.68, 0.21, -1.15, -0.91, -0.63, -0.03, 0.73, -1.13, -0.75, -1.82, -0.19, 0.32, -2.22, 0.26, -0.79, 0.13, -0.06, -0.55, -0.85, -0.9, -1.14, -0.83, 0.35, 0.78, -2.15, -1.75, -0.14, -1.14, 1.01, -0.51, 0.04, -2.83, -1.18, 0.82, -0.32, 0.02, -0.43, -0.76, -0.51, -1.33, -1.14, 0.12, -0.43, -0.69, 0.25, -1.36, -1.0, 0.92, -2.12, -2.0, -0.4, 0.5, -0.06, 0.31, -0.04, -0.5, -1.4, 0.19, -0.72, -0.2, 0.11, 0.03, -1.43, -0.05, -1.06, -0.31, -2.13, 0.08, 0.48, -1.04, -0.22, 0.4, -1.14, 1.13, -0.06, 1.36, -0.26, -1.44, -0.52, -1.17, -0.83, -2.25, -1.16, -0.0, -1.06, 0.67, -2.44, -0.34, -0.41, -1.27, -1.87, -0.65, -2.56, -0.84, -1.26, 0.37, -0.52, -1.01, -0.66, -0.73, -0.46, -0.07, -0.16, 0.92, -0.39, -1.41, 0.08, -1.12, 0.04], "report": "Means over 128 cells, each ± its standard error. Learned potentials melted, quenched and relaxed them, and r²SCAN relaxed their middles further.\nThreshold shift from the blank: −0.60 ± 0.07 V. Single cells scatter by 0.85 V, with quartiles of −1.14, −0.52 and +0.00 V.\nThat is a dipole of −0.22 ± 0.03 D for each added cation, counted positive where the hafnia's side is positive.\nFrom the stack with no layer, the shift would be −0.33 ± 0.08 V. The check against measurements didn't settle which zero is better.\nFormal ionic charges on the same atoms, with no electronic screening, would give −0.79 ± 0.30 V from the blank.\nIn 4 of the cells, HSE06 at fixed atoms moves the shift by +0.02 ± 0.02 V. That isn't included.\nMeasured with Sr alone, in other stacks: the most negative of five caps of unknown dose (Kirsch et al., Applied Physics Letters, 2008), whose shifts were 0.25 to 0.6 V in size (Sivasubramani et al., VLSI Symposium 2007).\nMeasured with Ti alone, in other stacks: about +0.25 V for 1 nm of its oxide (Maeng et al., Applied Physics Letters 96, 082905, 2010).\nSr: effective coordination number 5.3, with Sr–O bonds of 2.54 Å. Of its oxygens, 49% also bind Si and 49% Hf. Its depths have a standard deviation of 1.9 Å.\nTi: effective coordination number 4.3, with Ti–O bonds of 1.86 Å. Of its oxygens, 33% also bind Si and 56% Hf. Its depths have a standard deviation of 1.6 Å.\nAgainst the stack with no layer, Si–O–Si bridges change by −1.2 ± 0.2 a cell, and oxygens on just one Si by +2.7 ± 0.4. Against the blank, whose HfO₂ itself opens about two bridges, they change by +0.8 ± 0.2 and −1.4 ± 0.3.\nThickness added to the stack with no layer: +2.48 ± 0.02 Å. The melt was held 2.46 Å taller, by an assumed 33.9 Å³ for each added cation with its oxygen, so this thickness mostly repeats an input.\nGap of the whole slab: 4.41 ± 0.03 eV, against 5.09 in the blank. It is r²SCAN's mean of 3.10 eV, plus the 1.31 eV that HSE06 adds in 4 of the cells.\nIn r²SCAN the highest filled state lies 95% on O, with 29% in the two unmelted outer layers. In r²SCAN the lowest empty state lies 74% on Ti, 21% on O, with 1% in the two unmelted outer layers. A state's shares are as our DFT code divides it among the atoms, and another division would give other shares.\nEnergy to take in a cation from SrO (space group 225, relaxed in r²SCAN in VASP) and TiO₂ (space group 136, relaxed in r²SCAN in VASP): −0.66 ± 0.03 eV. It includes what the fast quench leaves in the glass.\nr²SCAN's root mean square force on the melted atoms was 0.20 eV/Å before it relaxed them. The largest force left in a cell has a median of 0.10 eV/Å, and is at most 1.92.", "run_times": ["melt and quench of 2 cells with the learned potential PET-MAD, 64 runs (164 atoms): 2,207 to 5,026 s each on 4 vCPUs (AMD EPYC, Intel Xeon).", "r²SCAN relaxation in our DFT code, 128 runs (164 atoms): 118 to 1,129 s each on 16 vCPUs (AMD EPYC, Intel Xeon).", "HSE06 single point in our DFT code, 4 runs (164 atoms): 443 to 894 s each on 16 vCPUs (AMD EPYC, Intel Xeon)."]}